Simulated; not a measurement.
{"formula": "LiBa2AgP2", "space_group": "P-6m2", "property": "effective masses", "method": {"name": "r²SCAN+rVV10 without spin–orbit coupling or phonons, as the bare bands' conductivity masses, averaged over each edge's carriers at 300 K", "program": "The DFT code and BoltzTraP2 26.3.1", "known_error": "In our tests against HSE06 with spin–orbit coupling, r²SCAN's mean masses were 8% off for the electrons of 12 semiconductors and 13% off for the holes of nine, which were mostly too light."}, "notes": ["A carrier's mass is the harmonic mean over directions.", "The distance to the next band is the least at one k-point, among the states within 0.1 eV of the edge.", "Spin–orbit coupling splits a degenerate valence top, and can make the holes' density-of-states mass lighter."], "caution": "The crystal's structure or ground state is in some doubt; see the notes after the results.", "values": {"electron_mass_mₑ": 0.5, "electron_masses_by_direction_mₑ": {"in the ab plane": 0.37, "along c": 1.6}, "electron_density_of_states_mass_mₑ": 1.5, "effective_density_of_conduction_states_at_300_K_per_cm3": 4.7e+19, "conduction_bottom_at": "M", "distance_to_the_next_conduction_band_eV": 0.05, "hole_mass_mₑ": 0.32, "hole_masses_by_direction_mₑ": {"in the ab plane": 0.23, "along c": 1.5}, "hole_density_of_states_mass_mₑ": 0.63, "effective_density_of_valence_states_at_300_K_per_cm3": 1.2e+19, "valence_top_at": "Γ", "distance_to_the_next_valence_band_eV": 0.0}, "structure": {"cell": {"a": 4.489, "c": 8.775}, "sites": [["Li", "1a", 0, 0, 0], ["Ba", "2h", "1/3", "2/3", 0.2485], ["Ag", "1f", "2/3", "1/3", 0.5], ["P", "1b", 0, 0, 0.5], ["P", "1e", "2/3", "1/3", 0]], "relaxed_in": "r²SCAN+rVV10", "starting_structure": "a calculated one from the Open Quantum Materials Database"}, "ground_state": {"method": "r²SCAN+rVV10", "program": "dft", "energy_above_hull_meV_per_atom": 1, "magnetic_order": "none"}, "notes_on_the_results": {"notes": ["Two bands meet at the valence top, to within 5 meV.", "The remaining notes are on the crystal's structure and ground state.", "At its size, the gap in r²SCAN+rVV10 is typically 20 to 40% too narrow, by our tests, and can be under half the real one."]}, "run_times": {"this_property": ["r²SCAN+rVV10 single point with band energies, 3 runs (6 atoms, 196 k-points): from 15 s (bands at 36 k-points) to 24 s (bands at 142 k-points) on 4 vCPUs (Intel Xeon), summing to 60 s.", "r²SCAN+rVV10 single point with band energies, 3 runs (6 atoms, 196 k-points): from 12 s (bands at 192 k-points) to 18 s (bands at 320 k-points) on 16 vCPUs (Intel Xeon), summing to 42 s.", "BoltzTraP2, band interpolation and Boltzmann transport (6 atoms, 4 bands, 456 irreducible k-points): 33 s on 4 vCPUs (AMD EPYC).", "Together these used 17 vCPU-minutes."]}}